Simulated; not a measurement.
{"formula": "Ag2HgSnTe2S2", "space_group": "C2", "property": "point defect", "of": {"defect": "Ag vacancy"}, "method": {"name": "HSE06 supercell at one k-point, with the atoms held where r²SCAN+rVV10 left them after a search in PBEsol, and corrected for its size", "program": "VASP 6.6.1, with our DFT code for the band gap and the permittivities, and pydefect 0.10.1 for the correction"}, "notes": ["A shallow level's depth isn't the hybrid's own, since the model takes its mass and permittivity from the study in r²SCAN.", "The remaining notes are on the crystal's structure and ground state.", "The ground state's two gaps alone don't show whether spin–orbit coupling has inverted the bands.", "r²SCAN+rVV10 puts Cu's and Ag's filled d levels too high, so such a compound's gap is typically 0.6 to 1.1 eV too narrow, and can close."], "caution": "Some of these results are doubtful; see the notes after them.", "values": {"host_band_gap_eV": 0.65, "stable_charges": [0, -1], "transition_levels": [{"charges": "0/-1", "above_valence_band_eV": 0.12, "below_conduction_band_eV": 0.53, "kind": "shallow acceptor"}]}, "structure": {"cell": {"a": 13.695, "b": 6.025, "c": 6.037, "beta": 115.1}, "sites": [["Ag", "4c", 0.247, 0, 0.3164], ["Hg", "2a", 0, 0.5451, 0], ["Sn", "2b", 0, 0.0584, 0.5], ["Te", "4c", 0.1405, 0.7852, 0.8666], ["S", "4c", 0.1143, 0.2687, 0.3588]], "relaxed_in": "r²SCAN+rVV10", "starting_structure": "a calculated one from the Open Quantum Materials Database"}, "ground_state": {"method": "r²SCAN+rVV10", "program": "our DFT code", "energy_above_hull_meV_per_atom": 59, "magnetic_order": "none"}, "notes_on_the_results": {"notes": ["Charges from +1 to −1 were calculated, in a supercell of 48 atoms whose images lie 11.4 Å apart. There, at one mean-value k-point, away from Γ, VASP relaxed six defect structures with PBEsol, and then, with r²SCAN+rVV10, the best at each charge that the defect held. A relaxation stops, often at its first step in the second functional, once it is predicted to gain under 4 meV more in the first or 8 meV in the second, and that gain is counted. One that runs out of steps may have up to 50 meV left. The size correction (after Kumagai and Oba) uses a static permittivity of 13.5 to 17.2 by axis, from our DFT code's perturbation theory with r²SCAN. That functional gives this crystal a direct gap of only 0.26 eV, so the permittivity is a rough one, from a coarse k-mesh that avoids the points of high symmetry.", "VASP then ran HSE06 on two of the defect's structures and on the perfect cell, with the atoms held. Those are the states that were stable in r²SCAN or might become so, and the hybrid hasn't tested any other charge. The valence-band top is the perfect cell's highest level, moved by r²SCAN's step from its k-point to the true top, and the gap of 0.7 eV is HSE06's by our DFT code. These values leave out spin–orbit coupling, which narrows the ground state's gap by 0.07 eV.", "As the Fermi level rises through the gap, the defect's charge goes from 0 to −1. (0/−1) is shallow: no deeper state of its hole was found, and a hydrogen-like model with a calculated band mass of 2 free-electron masses binds it by roughly 0.12 eV. No positive state was found to be stable in the gap.", "Counting from the valence-band top, the study from r²SCAN+rVV10's energies, in the same gap, has (0/−1) shallow, about 0.12 eV from the valence-band top by a hydrogen-like model.", "At a charge of −1, its 2 nearest S (at first 2.50 to 2.53 Å away) move about 0.15 Å inwards, and its 2 nearest Te (at first 2.80 to 2.83 Å away) move about 0.3 Å inwards.", "In HSE06 some of the charge is in a band at a charge of 0, so that state is left out.", "These further numbers aren't settled. A state at a charge of 0 isn't counted, since some of the charge is in a band. If it is counted, then by HSE06's own states, at 0 and −1, (0/−1) lies 0.02 eV above the valence-band top. The energy of so spread a hole depends on the cell. At its one k-point, the perfect crystal's highest filled level lies 0.17 eV below the valence-band top, and the hole gains up to 0.10 eV by exchange with itself."], "on_the_method": {"known_error": "This sort of defect wasn't checked systematically, but donors' levels deeper than 0.1 eV were 0.3 eV from measured ones on average, and anion vacancies' 0.5 eV."}}, "run_times": {"this_property": ["Our DFT code, r²SCAN single point, 2 runs (8 atoms): 6 s (48 k-points) and 18 s (200 k-points) on 4 vCPUs (AMD EPYC).", "Our DFT code, r²SCAN single point with band energies (8 atoms, 96 k-points, bands at 194 k-points): 19 s on 16 vCPUs (AMD EPYC).", "Our DFT code, r²SCAN single point with band energies, 3 runs (8 atoms, 96 k-points): from 13 s (bands at 6 k-points) to 19 s (bands at 16 k-points) on 4 vCPUs (AMD EPYC), summing to 48 s.", "Our DFT code, HSE06 single point with band energies, 2 runs (8 atoms, 75 k-points): 2.7 min (bands at 5 k-points) and 2.9 min (bands at 2 k-points) on 16 vCPUs.", "Our DFT code, HSE06 single point (8 atoms, 75 k-points): 60 s on 16 vCPUs (AMD EPYC).", "Our DFT code, r²SCAN single point with band energies (8 atoms, 75 k-points, bands at 4 k-points): 10 s on 4 vCPUs (AMD EPYC 9R45).", "Our DFT code, r²SCAN DFPT permittivity and Born charges with their ground state (8 atoms, 48 k-points): 8.1 min on 4 vCPUs (Intel Xeon 6975P-C).", "Our DFT code, r²SCAN DFPT Γ-point phonons with their ground state (8 atoms, 48 k-points): 46 min on 4 vCPUs (AMD EPYC).", "pydefect, finite-size charge corrections, 6 runs: 1 to 3 s each on 4 vCPUs, summing to 11 s.", "Its runs, timed or not, include those on the perfect crystal, and the semilocal search for the defect's structures."]}}